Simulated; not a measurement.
{"formula": "Na3BiO3", "space_group": "I-43m", "property": "Pockels effect", "method": {"name": "r²SCAN perturbation theory for χ⁽²⁾, the Raman tensors, the Born charges and the vibrations at Γ, in a clamped cell at 0 K and at low optical frequency", "program": "The DFT code, with our own scripts for combining those by Veithen, Gonze and Ghosez's formula", "known_error": "In our tests on ten bulk crystals with gaps over 1.5 eV in r²SCAN, a main entry was typically 16% from the measured one and 0.6 to 1.3 times it, but three or four times off against films of AlN and GaN, and other entries were rougher."}, "notes": ["r is in Voigt's notation, with x, y and z along a, b and c. Symmetry gives the entries that aren't listed, and all change sign in the inverted crystal.", "Each largest value is over all polarisations of the light and directions of the field. The field's sense, which isn't given, is the one that makes r positive, and its parts' signs follow that.", "A field E changes the refractive index n by −n³rE/2.", "A direction in square brackets is a lattice vector's.", "The tests that give the known error had no compound of Bi.", "The values leave out spin–orbit coupling.", "The remaining notes are on the crystal's structure and ground state.", "With spin–orbit coupling a gap in r²SCAN is usually too narrow, so it needn't be nearer the real one than the gap without."], "caution": "The crystal's structure or ground state is in some doubt; see the notes after the results.", "values": {"largest_r_pm_per_V": 0.19, "largest_n3r_pm_per_V": 1.18, "largest_n3r_over_the_permittivity_along_the_field_pm_per_V": 0.18, "of_the_largest_r": {"light_polarised": "along [111]", "field": "along [111]", "electrons_part_pm_per_V": 0.02, "ions_part_pm_per_V": 0.18, "clamped_permittivity_along_the_field": 6.65, "vibrations_that_give_most": [{"frequency_cm-1": 227, "part_pm_per_V": -0.32, "kinetic_energy": "68% on O and 31% on Na"}, {"frequency_cm-1": 140, "part_pm_per_V": 0.19, "kinetic_energy": "60% on Na, 22% on Bi and 19% on O"}, {"frequency_cm-1": 203, "part_pm_per_V": 0.18, "kinetic_energy": "89% on Na"}]}, "r_pm_per_V": {"r41": 0.17}, "electrons_parts_pm_per_V": {"r41": 0.01}, "ions_parts_pm_per_V": {"r41": 0.16}, "refractive_index": 1.824}, "structure": {"cell": {"a": 9.606}, "sites": [["Na", "24g", 0.1229, 0.1229, 0.4021], ["Bi", "8c", 0.3575, 0.3575, 0.3575], ["O", "24g", 0.1289, 0.1289, 0.6436]], "relaxed_in": "r²SCAN", "starting_structure": "a calculated one from the Materials Project"}, "ground_state": {"method": "r²SCAN", "program": "dft", "energy_above_hull_meV_per_atom": 0, "magnetic_order": "none"}, "notes_on_the_results": {"notes": ["The electrons' response keeps r²SCAN's own gap, which is about 3.4 eV on its k-mesh, though a mesh can miss the band edges. The cell is clamped, as above its acoustic resonances, so the part that a piezoelectric strain adds is left out.", "An assumed error of 0.06 eV/Å² in the force constants could change the largest r by about 0.02 pm/V.", "The product n³r is largest for about the same light and field as r.", "The ratio of n³r to the clamped permittivity along the field is largest for about the same light and field as r.", "The remaining notes are on the crystal's structure and ground state.", "Learned potentials relaxed some other structures of this formula and put them higher, and DFT didn't calculate them, so one may still be lower.", "Without spin–orbit coupling, a wide gap in r²SCAN of an oxide of Bi is typically within about 10% of the measured edge of absorption."]}, "run_times": {"this_property": ["r²SCAN DFPT Raman tensors and χ⁽²⁾ with their ground state (28 atoms, 2×2×2 k-mesh, further k-points of its own for the field's response): 2.9 min on 16 vCPUs (Intel Xeon).", "r²SCAN DFPT Γ-point phonons, permittivity and Born charges with their ground state (28 atoms, 3×3×3 k-mesh, further k-points of its own for the field's response): 87 s on 16 vCPUs (Intel Xeon).", "Together these used 69 vCPU-minutes."]}}